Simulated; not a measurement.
{"formula": "Ca4MgAg5", "space_group": "P4/mmm", "property": "optical response and colour of a metal", "method": {"name": "r²SCAN", "program": "dft", "known_error": "In our tests on 21 metals, its reflectance near 633 nm missed the measured one by 4 percentage points in the median, but by 19 to 28 in copper, TiN and AuAl₂, and in an earlier test by 38 in VN."}, "notes": ["The spectrum is that of independent particles, without local fields or spin–orbit coupling. The free electrons' damping isn't calculated, but taken as 0.1 eV. The transitions between bands are smeared by 0.1 eV, and their lifetimes, which would smooth peaks and dips, are left out.", "A reflectance is a flat surface's at normal incidence, and the colour is that of its mirror reflection in daylight. They and ε are means over polarisations. The film is free-standing and has that mean ε, and the sunlight is AM1.5G. The sphere is far smaller than the wavelength, and a value for a range is a mean over photon energy.", "r²SCAN puts the filled d bands of Ag too high, so any transitions from them begin too low, in a true metal by some tenths of an eV.", "The lowest plasmon is taken as the first energy at which ε₁ rises through zero with an ε₂ under 2, or under 5 if that zero is sharp. The strongest peak of energy loss can lie far higher. Over 8 eV ε₁ often grazes zero, so the plasmon can be many eV wide, and another zero could have counted. Its energy hasn't been tested against measurement."], "values": {"unscreened_plasma_energy_of_free_electrons_eV": 6.02, "polarisation_of_plasmon_and_onset": "none, as they are those of the mean ε", "lowest_plasmon_eV": 10.11, "interband_onset_eV": null, "reflectance_percent": {"450 nm": 66, "550 nm": 75, "633 nm": 75, "650 nm": 75}, "permittivity_at_633_nm": {"ε1": -13, "ε2": 9.6}, "interband_ε2": {"0.5 eV": 19, "0.75 eV": 11, "1 eV": 11, "1.25 eV": 15, "1.5 eV": 15, "2 eV": 8.5, "3 eV": 3.5, "5 eV": 2.7}, "plasmonic_quality_−ε1/ε2_at_633_nm": 1.4, "colour_CIELAB": {"L*": 89, "a*": -2, "b*": 7, "C*": 7}, "sunlight_absorbed_by_an_opaque_piece_percent": 25, "daylight_through_a_10_nm_film_percent": 44, "width_of_hyperbolic_range_eV": 0.0, "absorption_of_a_small_sphere_in_water_um2_per_um3": {"400 to 700 nm": 41, "700 to 1350 nm": 5.0}, "mean_interband_ε2_from_800_to_2500_nm": 13}, "structure": {"cell": {"a": 3.609, "c": 18.134}, "sites": [["Ca", "2g", 0, 0, 0.1882], ["Ca", "2g", 0, 0, 0.3959], ["Mg", "1a", 0, 0, 0], ["Ag", "1d", 0.5, 0.5, 0.5], ["Ag", "2h", 0.5, 0.5, 0.0804], ["Ag", "2h", 0.5, 0.5, 0.2919]], "relaxed_in": "r²SCAN", "starting_structure": "a calculated one from the Alexandria database"}, "ground_state": {"method": "r²SCAN", "program": "dft", "energy_above_hull_meV_per_atom": 37, "magnetic_order": "none"}, "notes_on_the_results": {"notes": ["The free electrons' plasma energy is 6.02 eV (6.0 across c and 6.1 along c). The mean ε₁ first rises through zero at 4.14 eV, but with an ε₂ of 2.4 that is too damped to count as a plasmon. With such a loss a zero counts only if its width is under a fifth of its energy, and this one's width is 1.14 eV. The lowest zero that is sharp, or has little loss, is the plasmon at 10.11 eV.", "Up to 8 eV, the mean ε₂ of the transitions between bands has local peaks of 15 at 1.4 eV, 3.6 at 4.5 eV and 3.5 at 5.8 eV. It is already over 1 at 0.3 eV, the lowest energy that is looked at, so no onset is given. A clear window, in which it stays under 1 just above the plasmon, is looked for only where the plasmon lies under 5 eV.", "Between 0.5 and 5 eV, a small sphere of it in water absorbs with its most prominent peak at 3.48 eV, where its cross-section for each volume is 117 μm² per μm³ and ε is −2.7 + 2.9i for the polarisation that absorbs most. The sphere's plasmon needs ε₁ near −3.5 and a small ε₂.", "From 7.55 eV to 7.98 eV, ε₁ is negative for one polarisation and positive for another, and that is the widest of several such stretches. But to count as hyperbolic it has to be larger in size than ε₂ in both, and no such range is 0.05 eV wide. Within that stretch it comes nearest at 7.76 eV, where ε is −0.24 + 2.5i across c and 0.27 + 2.5i along c."]}, "run_times": {"this_property": ["r²SCAN single point with independent-particle optics (10 atoms, 288 k-points, 162 bands, k·p interpolation between the k-points): 2.0 min on 4 vCPUs (AMD EPYC)."]}}